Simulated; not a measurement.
{"formula": "ErCo2B2", "space_group": "I4/mmm", "property": "orbital make-up of the electronic states", "method": {"name": "r²SCAN, with Löwdin's projections of the states", "program": "our DFT code", "known_error": "In our tests on 61 crystals, our DFT code and VASP agreed within 0.05 eV on a centre and 1 point on a share nine times in ten, but another choice of orbitals often changes a share by 10 to 60% of itself, and typically moves a centre by 0.1 eV, or by 0.3 for an early metal's d and 0.7 for a metal's p."}, "notes": ["Our DFT code projects the states on free atoms' orbitals, made orthogonal by Löwdin's method, and our own script averages over energy, so counts and shares are approximate.", "A shell's centre is the mean energy of the middle 80% of its filled states, over all its element's atoms, and its marks are the means around their 10% and 90% points. Its count includes its share of the bonds, so a formally empty shell has one too.", "Energies are from the Fermi level, and states are counted down to −12 eV, or −17 for Er 5d and B 2p. A shell may have gaps between its marks, so its centre is a mean and needn't be a level. Weight in a distant band can pull a mark far out, and the centre too.", "Densities of states are of both spins, and are converged to about 5%, except beside narrow peaks and in dips. Those at the Fermi level are averaged over about 0.1 eV, so beside a steep edge they take in its tail.", "The rest of the states lies in shells that aren't named, such as most elements' outer s, or in no orbital, as between the atoms. Most metals' empty p shells aren't projected on, so their neighbours' counts and shares take in part of that weight.", "The d shell of Er is wide enough to take in part of the neighbours' states, so its weight in the filled states and at the Fermi level can be too high.", "The remaining notes are on the crystal's structure and ground state.", "Er is calculated as trivalent, with its 4f electrons held in the core, so their moment and levels are left out. Its PAW file is pslibrary's, regenerated with an added f projector that was set by agreement with VASP."], "caution": "The crystal's structure or ground state is in some doubt; see the notes after the results.", "structure": {"cell": {"a": 3.518, "c": 9.193}, "sites": [["Er", "2a", 0, 0, 0], ["Co", "4d", 0, 0.5, 0.25], ["B", "4e", 0, 0, 0.3501]], "relaxed_in": "r²SCAN", "starting_structure": "a calculated one from the Materials Project"}, "values": {"filled_shells": {"Er 5d": {"electrons_per_atom": 2.1, "centre_eV": -3.46, "lower_mark_eV": -8.1, "upper_mark_eV": -0.6}, "Co 3d": {"electrons_per_atom": 7.8, "centre_eV": -2.41, "lower_mark_eV": -4.7, "upper_mark_eV": -0.9}, "B 2p": {"electrons_per_atom": 2.6, "centre_eV": -3.59, "lower_mark_eV": -5.9, "upper_mark_eV": -1.5}}, "states_at_the_fermi_level_per_eV_per_atom": 0.3, "mean_states_per_eV_per_atom_in_ranges_from_the_fermi_level": {"−1.5 to 0 eV": 0.76, "−0.3 to 0 eV": 0.35, "0 to 0.3 eV": 0.28, "0 to 1.5 eV": 0.5}, "shares_at_the_fermi_level_percent": {"Co 3d": 49, "B 2p": 22, "Er 5d": 20, "the rest": 8}, "states_at_the_fermi_level_per_eV_per_atom_of_its_element": {"Er 5d": 0.3, "Co 3d": 0.37, "B 2p": 0.17}}, "ground_state": {"method": "r²SCAN", "program": "our DFT code", "energy_above_hull_meV_per_atom": 0, "magnetic_order_without_4f_moments": "none"}, "notes_on_the_results": {"notes": ["Within 1.5 eV of the Fermi level the density of states, per eV and atom and averaged over about 0.1 eV, is highest (1.48) at −1.00 eV. It stays above half of that from −1.93 to −0.78 eV, which reaches beyond those 1.5 eV. Within 1.5 eV of the Fermi level it is lowest (0.27) at +0.20 eV.", "The remaining notes are on the crystal's structure and ground state.", "Learned potentials relaxed some other structures of this formula and put them higher, and DFT didn't calculate them, so one may still be lower."]}, "run_times": {"this_property": ["Our DFT code, r²SCAN single point with density of states (5 atoms, 11×11×11 k-mesh, 20×20×20 k-mesh for the density of states): 24 s on 4 vCPUs (AMD EPYC)."]}}